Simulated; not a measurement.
{"formula": "CaGaIO6", "space_group": "P-31c", "property": "orbital make-up of the electronic states", "method": {"name": "r²SCAN, with Löwdin's projections of the states", "program": "our DFT code", "known_error": "In our tests on 61 crystals, our DFT code and VASP agreed within 0.05 eV on a centre and 1 point on a share nine times in ten, but another choice of orbitals often changes a share by 10 to 60% of itself, and typically moves a centre by 0.1 eV, or by 0.3 for an early metal's d and 0.7 for a metal's p."}, "notes": ["Our DFT code projects the states on free atoms' orbitals, made orthogonal by Löwdin's method, and our own script averages over energy, so counts and shares are approximate.", "A shell's centre is the mean energy of the middle 80% of its filled states, over all its element's atoms, and its marks are the means around their 10% and 90% points. Its count includes its share of the bonds, so a formally empty shell has one too.", "What a shell has below the lowest energy that is counted, as in the 2s bands of N, O and F, is left out, so its count can be short.", "Energies are from the valence-band top, and states are counted down to −12 eV, or −17 for Ga 4s. A shell may have gaps between its marks, so its centre is a mean and needn't be a level. Weight in a distant band can pull a mark far out, and the centre too.", "The shares of the highest filled and the lowest empty state are means over any states that are degenerate with them. Those within 0.3 eV can differ, since a flatter band nearby can outweigh that state.", "The empty d shell of Ca is projected on for the shares, and not for the counts.", "The d shell of Ca is wide enough to take in part of the neighbours' states, so its weight in the filled states can be too high.", "These states are calculated without spin–orbit coupling, which would split I 5p.", "The remaining notes are on the crystal's structure and ground state.", "The gap in r²SCAN is typically 20 to 30% too narrow, by our tests."], "caution": "Some of these results are doubtful; see the notes after them.", "values": {"filled_shells": {"Ga 4s": {"electrons_per_atom": 0.5, "centre_eV": -5.58, "lower_mark_eV": -9.2, "upper_mark_eV": -4.7}, "Ga 4p": {"electrons_per_atom": 0.7, "centre_eV": -3.61, "lower_mark_eV": -6.4, "upper_mark_eV": -1.8}, "I 5p": {"electrons_per_atom": 1.4, "centre_eV": -5.7, "lower_mark_eV": -6.1, "upper_mark_eV": -4.8}, "O 2p": {"electrons_per_atom": 5.0, "centre_eV": -2.07, "lower_mark_eV": -5.6, "upper_mark_eV": -0.2}}, "shares_within_0.3_eV_of_the_valence_band_top_percent": {"O 2p": 97, "Ca 3d": 1, "the rest": 2}, "shares_within_0.3_eV_of_the_conduction_band_bottom_percent": {"O 2p": 44, "Ga 4s": 5, "the rest": 51}, "shares_of_the_highest_filled_state_percent": {"O 2p": 97, "Ca 3d": 1, "the rest": 2}, "shares_of_the_lowest_empty_state_percent": {"O 2p": 39, "Ga 4s": 6, "the rest": 55}}, "structure": {"cell": {"a": 5.095, "c": 10.083}, "sites": [["Ca", "2b", 0, 0, 0], ["Ga", "2c", "1/3", "2/3", 0.25], ["I", "2d", "2/3", "1/3", 0.25], ["O", "12i", 0.0146, 0.3779, 0.6444]], "relaxed_in": "r²SCAN", "starting_structure": "a calculated one from the Alexandria database"}, "ground_state": {"method": "r²SCAN", "program": "our DFT code", "energy_above_hull_meV_per_atom": 0, "magnetic_order": "none"}, "notes_on_the_results": {"notes": ["The rest of the states lies in shells that aren't named, such as most elements' outer s, or in no orbital, as between the atoms. At the conduction-band bottom it is so large that the named shells are a poor description. Most metals' empty p shells aren't projected on, so their neighbours' counts and shares take in part of that weight."]}, "run_times": {"this_property": ["Our DFT code, r²SCAN single point with density of states, 2 runs (18 atoms, 108 k-points, 1,014-point k-mesh for the density of states): 18 to 24 s each on 16 vCPUs (Intel Xeon).", "Of these, the runs added for the analysis of the shells (methods run: r²SCAN) used 4.8 vCPU-minutes.", "Of these, the runs added for the analysis of the band edges (methods run: r²SCAN) used 6.4 vCPU-minutes.", "A calculation may also rest on runs that weren't added for it."]}}